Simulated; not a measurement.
{"formula": "ZnCoGeO4", "space_group": "P4_122", "property": "band gap and magnetic moments under pressure", "method": {"name": "r²SCAN+U (U = 2.3 eV on Co), from cells of slightly less and more volume with the shape and atoms relaxed, at 0 K", "program": "dft", "known_error": "In our tests of r²SCAN on nine mostly stiff crystals without moments, the gap's dE/d ln V was on average 1.0 eV from the measured one and its dE/dP 7 meV per GPa, though a soft crystal's error per GPa can be many times that, and those tests say nothing of a magnet's slopes."}, "notes": ["The remaining notes are on the crystal's structure and ground state.", "In our tests on oxides, the gap in r²SCAN with a U missed measured ones by 0.5 eV on average, and was about as often too wide as too narrow.", "r²SCAN+U can choose the wrong magnetic order, or give one to a crystal that really has none."], "values": {"gap_slope_with_pressure_meV_per_GPa": 26.7, "gap_slope_with_log_volume_eV": -4.99, "least_direct_gap_slope_with_log_volume_eV": -4.95, "log_moment_slope_with_log_volume": 0.06, "hydrostatic_bulk_modulus_GPa": 187}, "structure": {"cell": {"a": 5.949, "c": 8.215}, "sites": [["Zn", "4c", 0.2511, 0.2511, 0.375], ["Co", "4a", 0, 0.2462, 0], ["Ge", "4b", 0.5, 0.2477, 0], ["O", "8d", 0.0321, 0.2724, 0.7473], ["O", "8d", 0.2709, 0.4794, 0.982]], "relaxed_in": "r²SCAN+U (U = 2.3 eV on Co)", "starting_structure": "a calculated one from the Open Quantum Materials Database"}, "ground_state": {"method": "r²SCAN+U", "program": "dft", "energy_above_hull_meV_per_atom": 0, "band_gap_eV": 2.18, "magnetic_order": "antiferromagnetic"}, "notes_on_the_results": {"notes": ["With 2% less and more volume (steps of 0.02 in ln V), and the shape and atoms relaxed, in the same magnetic order, the pressure changes by +3.90 and −3.57 GPa, which is a bulk modulus of 187 GPa. Each 1% of volume changes a by 0.29% and c by 0.41%.", "The r²SCAN+U gap changes by +101 meV when squeezed and by −99 meV when stretched, so dE/d ln V is −4.99 eV and dE/dP is 26.7 meV per GPa.", "The least direct gap changes by +100 meV when squeezed and by −98 meV when stretched, so its dE/d ln V is −4.95 eV and its dE/dP is 26.5 meV per GPa.", "The integral of the spin density's size, which is 0.42 μB per atom, changes by −0.13% when squeezed and by +0.12% when stretched, so d ln m/d ln V is 0.06."]}, "run_times": {"this_property": ["r²SCAN+U relaxation in a fixed cell, 5 runs (56 atoms, 96 k-points, spin-polarised): from 83 s (2 steps) to 4.0 min (5 steps) on 16 vCPUs (AMD EPYC), summing to 13 min.", "r²SCAN+U single point with band energies, 3 runs (56 atoms, 96 k-points, spin-polarised): from 88 s to 95 s (both of those: bands at 28 k-points) on 16 vCPUs (AMD EPYC), summing to 4.6 min.", "Together these used 4.6 vCPU-hours."]}}